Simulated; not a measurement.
{"material": "amorphous Sb₁₁Te₆₉Se₁₁S₉", "nominal_atomic_percent": {"S": 9.0, "Sb": 11.0, "Se": 11.0, "Te": 69.0}, "how_its_cells_were_made": "A learned potential (a NEP) cooled 6 melts of about 100 atoms (starting temperature 1200 K) at 0.7 to 2.1 K/ps, under 0.3 GPa, and another, PET-MAD, annealed them. VASP, in r²SCAN+rVV10 without spin, then relaxed each glass's atoms and volume at 0 K. The melts were cooled under a load, which was chosen to bring six trial glasses near their measured densities. So fast a quench leaves more disorder than a real glass has, and the composition may really crystallise or unmix.", "cells": 5, "density": {"method": "The volume that VASP's r²SCAN+rVV10 gave after the learned potential's quench.", "known_error": "It was about 4% under the measured density in 32 chalcogenide glasses and films.", "g_per_cm3": 5.48}, "thermal_conductivity": {"method": "Calculated by the harmonic theory of Allen and Feldman, in r²SCAN+rVV10 without spin, by our plane-wave PAW DFT code. That relaxed each cell's atoms again at its volume, to 0.003 eV/Å, and found its force constants by perturbation theory, at 300 eV and Γ. They were interpolated to 4×4×4 wavevectors. The long-ranged forces of the Born charges are left out in every cell, where the filled and empty levels at that k-point, which may be a defect's, lie within 0.5 eV, and the levels there are smeared by 0.05 eV. A mode's diffusivity sums its couplings to the others by the heat flux, and we gave that sum's delta function a Gaussian's standard deviation of 0.26 to 0.29 meV, which is four spacings of the lower half of the modes. The modes have Bose–Einstein statistics, and the structure is frozen at every temperature. Anharmonicity, the long free paths of sound waves, any electrons' heat and a film's interfaces are left out.", "known_error": "It usually reads low, and it failed its check on changes. For about 35 chalcogenide glasses and films at room temperature, it gave a median of about 0.75 of the measured value, and 0.6 to 1.15 for eight in ten. Most bulk selenides read about 0.7, as did Ge₂Sb₂Te₅, the best-measured film, while one laboratory's films and two Te-rich glasses mostly read high. It followed the changes among bulk Ge–Ga–Se glasses, but among like tellurides it did worse than assuming none. Other temperatures are unchecked, and many such glasses soften or crystallise below 600 K.", "numerical_tests": "In tests on about ten chalcogenide cells, another k-point moved the value at 300 K by up to 4%, and the recommended 500 eV by about 1% at most. Leaving out the Born charges' forces lowered it by 2 to 6%. VASP's force constants, with our own sum, gave 7% more in one cell. Twice the atoms moved GeSe₂'s by −1 ± 3%.", "cautions": ["Some of these results are doubtful; see the notes after them."], "at_300_k_w_per_m_k": 0.146, "its_standard_error_over_the_cells": 0.005, "by_cell_at_300_k_w_per_m_k": {"1": 0.146, "2": 0.139, "3": 0.149, "4": 0.161, "5": 0.135}, "thermal_diffusivity_at_300_k_mm2_per_s": 0.124, "by_temperature_w_per_m_k": {"100 K": 0.138, "150 K": 0.143, "200 K": 0.145, "250 K": 0.146, "300 K": 0.146, "400 K": 0.147, "500 K": 0.147, "600 K": 0.147}, "notes_on_the_results": {"cautions": ["In cells 1 and 4, some interpolated modes away from Γ are imaginary, and are left out."]}}, "minimum_thermal_conductivity": {"method": "Cahill and Pohl's formula, for comparison, with the speeds of sound from Voigt's averages of VASP's r²SCAN+rVV10 elastic constants. For those a learned potential proposed how the ions follow a strain.", "known_error": "It reads high. For about 35 chalcogenides, the value at 300 K was a median 1.3 times the measured one, and 1.1 to 2.1 for eight in ten. Such cells' Young's moduli average about 14% under the measured ones, so the speeds are probably a little low.", "longitudinal_and_transverse_speeds_km_per_s": [2.23, 1.16], "at_300_k_w_per_m_k": 0.24, "at_high_temperature_w_per_m_k": 0.24}, "thermodynamics": {"method": "Our harmonic sums over the same r²SCAN+rVV10 modes of our DFT code, at constant volume.", "known_error": "They weren't checked against measurements. They leave out anharmonicity, expansion, the glass transition and the configurational entropy.", "heat_capacity_j_per_g_k": {"100 K": 0.18, "150 K": 0.199, "200 K": 0.208, "250 K": 0.212, "300 K": 0.215, "400 K": 0.217, "500 K": 0.219, "600 K": 0.219}, "vibrational_entropy_at_300_k_j_per_k_and_mole_of_atoms": 49.3, "zero_point_energy_mev_per_atom": 18.9}, "vibrations": {"method": "Our sums over the same harmonic r²SCAN+rVV10 modes and Allen–Feldman diffusivities of our DFT code, with the cells pooled. A participation ratio is 1 where all atoms share a mode's energy equally.", "known_error": "They weren't checked against measurements. In four cells of various glasses, VASP's wavenumbers agreed within about 5 cm⁻¹ (root mean square). So small a cell describes the lowest band poorly, and overstates a localised mode's participation ratio.", "columns": ["per cent of the modes", "their mean diffusivity in mm²/s", "per cent of the conductivity at 300 K", "their mean participation ratio at Γ"], "by_wavenumber_per_cm": {"0 to 20": [4.1, 0.447, 15.0, 0.43], "20 to 40": [13.2, 0.266, 28.9, 0.48], "40 to 60": [16.2, 0.181, 24.2, 0.47], "60 to 80": [15.2, 0.125, 15.6, 0.41], "80 to 100": [10.5, 0.082, 7.0, 0.3], "100 to 120": [6.7, 0.05, 2.7, 0.19], "120 to 140": [7.7, 0.044, 2.7, 0.2], "140 to 160": [8.6, 0.036, 2.5, 0.18], "160 to 180": [7.0, 0.019, 1.0, 0.11], "180 to 200": [2.6, 0.01, 0.2, 0.07], "200 to 220": [2.1, 0.006, 0.1, 0.04], "220 to 240": [0.7, 0.001, 0.0, 0.03], "240 to 260": [0.9, 0.002, 0.0, 0.03], "260 to 280": [1.1, 0.003, 0.0, 0.03], "280 to 300": [1.1, 0.002, 0.0, 0.03], "300 to 320": [1.3, 0.004, 0.0, 0.03], "320 to 340": [0.7, 0.001, 0.0, 0.02], "340 to 360": [0.1, 0.0, 0.0, 0.02], "380 to 400": [0.1, 0.0, 0.0, 0.02]}}, "notes_on_the_results": {"remarks": ["1 of the 6 melts showed Bragg peaks at first, and ended amorphous only when cooled again, faster.", "One melt gave no relaxation. The relaxation stalled."]}, "run_times": ["r²SCAN+rVV10 relaxation, perturbation theory and Allen–Feldman sums in our DFT code, 5 runs (97 to 102 atoms): 1,115 to 3,178 s each on 16 vCPUs (AMD EPYC)."]}